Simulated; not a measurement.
{"formula": "CaSc", "space_group": "P4/nmm", "property": "a calculation that gave no result", "of": {"calculation": "magnetocrystalline anisotropy", "settings": {"functional": "r2SCAN", "self-consistent": false}}, "method": {"name": "magnetocrystalline anisotropy, for the crystal as relaxed in r²SCAN", "program": "dft"}, "notes": ["The remaining notes are on the crystal's structure and ground state.", "r²SCAN can give a metal moments that are too large, or that the real one lacks, and can choose the wrong order."], "structure": {"origin_choice": 2, "cell": {"a": 3.701, "c": 9.6}, "sites": [["Ca", "2c", 0.25, 0.25, 0.1568], ["Sc", "2c", 0.25, 0.25, 0.5896]], "relaxed_in": "r²SCAN", "starting_structure": "a calculated one from the Alexandria database"}, "ground_state": {"method": "r²SCAN", "program": "dft", "energy_above_hull_meV_per_atom": 132, "magnetic_order": "ferromagnetic"}, "notes_on_the_results": {"notes": ["The anisotropy is not settled, since the spins' response to spin–orbit coupling could not be solved."]}, "run_times": {"this_calculation": ["r²SCAN single point with force-theorem magnetic anisotropy, stopped by an error (4 atoms, 288 k-points, spin-polarised): 13 s on 16 vCPUs (Intel Xeon)."]}}